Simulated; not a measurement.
{"formula": "NaCuZr2F11", "space_group": "P-1", "property": "lattice thermal conductivity", "of": {"temperature_K": 600}, "method": {"name": "the phonons' Boltzmann equation with three-phonon, four-phonon and isotope scattering but none by spins, and wave-like tunnelling between branches, on forces from r²SCAN", "program": "The DFT code, phono3py 4.13 and FourPhonon 1.3, with our own scripts for the force constants", "known_error": "In our tests near 300 K, some in PBEsol, crystals that were too anharmonic for this method or had imaginary modes came out at 0.3 to 4 times the measured value."}, "notes": ["The crystal is taken as perfectly ordered, and any mixing of its elements on one kind of site, as in a solid solution, would usually lower the conductivity, and greatly if their masses differ widely.", "The forces are those of the ferromagnetic state that was calculated, at 0 K. Heat that the spins carry is left out, and so is their scattering of phonons. That scattering would lower the lattice's part, above all where the spins are disordered. In our test at 300 K, MnF₂, MnO and MnTe, and NiO and Fe₂O₃ with a U, came out at 0.7 to 1.4 times their measured conductivities, but Cr₂O₃ at 3.4 times.", "An element's sites are numbered in the order in which the structure lists them.", "Wavevectors q are in the reciprocal axes of the conventional cell.", "The remaining notes are on the crystal's structure and ground state.", "r²SCAN can choose the wrong magnetic order, or give one to a crystal that really has none."], "caution": "Some of these results are doubtful; see the notes after them.", "structure": {"cell": {"a": 5.426, "b": 5.776, "c": 7.657, "alpha": 110.5, "beta": 96.31, "gamma": 106.27}, "sites": [["Na", "1a", 0, 0, 0], ["Cu", "1g", 0, 0.5, 0.5], ["Zr", "2i", 0.4853, 0.2679, 0.7636], ["F", "1f", 0.5, 0, 0.5], ["F", "2i", 0.1997, 0.9326, 0.7226], ["F", "2i", 0.2013, 0.3802, 0.6512], ["F", "2i", 0.2542, 0.5098, 0.3481], ["F", "2i", 0.2247, 0.8011, 0.1145], ["F", "2i", 0.3612, 0.3316, 0.0294]], "relaxed_in": "r²SCAN", "starting_structure": "a calculated one from the Materials Project"}, "values": {"conductivity_W_per_m_K": null}, "ground_state": {"method": "r²SCAN", "program": "dft", "energy_above_hull_meV_per_atom": 13, "magnetic_order": "ferromagnetic", "kind_of_order_is_decided_in_this_method": false}, "notes_on_the_results": {"notes": ["The conductivity isn't settled, since at 600 K the calculated widths of its phonons are on average 35.2% of their frequencies, counting none as over 100%, and we trust this perturbation theory only up to 8%. Without four-phonon scattering, whose calculated rates are unsure once they are so high, the mean width would be 15.7%. The fitted force constants give no imaginary phonon.", "The solution itself came to 0.92 W/(m K), as a mean over directions. That and the figures below may be far off, and count as no values. In our tests, crystals that were too anharmonic mostly came out at 0.4 to 0.9 times their measured conductivities, but CuI at 4 times. The force constants were fitted to the forces in 142 randomly displaced supercells, with Born charges found by perturbation theory with PBEsol+U, on the crystal as relaxed in that, with a U of 7 eV on Cu.", "By direction, the solution came to 0.95 W/(m K) along a, 0.89 along b and 1.01 along c, and its principal values are 0.77, 0.99 and 1.01. The lowest lies 25° from the normal to a and c.", "The heat capacity is 2.82 MJ/(m³ K). In displacements as large as classical thermal motion's, the cubic forces are 26% of the harmonic ones. The strongest bonds set that figure, which says little of a loosely held atom. Over all the modes, most of which carry little heat, the phonons' widths are on average 35.2% of their frequencies, and would be 15.7% without four-phonon scattering. Four-phonon collisions make 46% of the scattering of those that carry the heat.", "Half of the heat is carried by phonons below 140 cm⁻¹, and nine tenths below 478, in a spectrum that reaches 667. Half is carried by free paths of over 0.22 nm, in modes that hold 5.9% of the heat capacity. Half is carried by phonons that are faster than 2.0 km/s, and half by those that live longer than 0.13 ps. These medians follow whichever modes still carry the heat, so more scattering can raise them.", "By frequency, in steps of 100 cm⁻¹ from zero, the shares of the heat are 44, 15, 17, 9, 8 and 5%, with 3% above 600. By branch, counted from the lowest at each wavevector, the first 6 carry 20, 11, 7, 2, 2 and 1%, and the other 39 together 58%.", "These are the 8 modes with the largest shares of the heat on this mesh of 567 wavevectors, each with its number of equivalent wavevectors, its frequency, speed and lifetime, and their joint share: branch 1 at q = (0, 1/9, 0), ×2, 17 cm⁻¹, 4.1 km/s, 5.3 ps, 6.2%; branch 1 at q = (1/9, −1/9, 1/7), ×2, 16 cm⁻¹, 4.3 km/s, 2.7 ps, 3.2%; branch 2 at q = (0, 1/9, 0), ×2, 24 cm⁻¹, 3.5 km/s, 1.9 ps, 1.7%; branch 1 at q = (0, 1/9, −1/7), ×2, 17 cm⁻¹, 3.4 km/s, 1.6 ps, 1.3%; branch 2 at q = (0, 1/9, −1/7), ×2, 29 cm⁻¹, 4.0 km/s, 1.1 ps, 1.3%; branch 1 at q = (1/9, −2/9, 1/7), ×2, 28 cm⁻¹, 4.3 km/s, 1.0 ps, 1.0%; branch 1 at q = (1/9, 0, 0), ×2, 16 cm⁻¹, 2.5 km/s, 1.9 ps, 0.9%; branch 3 at q = (0, 1/9, 0), ×2, 35 cm⁻¹, 5.2 km/s, 0.46 ps, 0.9%. The modes nearest Γ also stand for the longer waves that the mesh misses, so their shares, and those of the lowest frequencies, depend on the mesh. The four-phonon rates are sampled at random, so the lifetime and share of a mode that is scattered mostly that way can be far off.", "It would be 26% higher without four-phonon scattering, the same with one isotope of each element, and the same by relaxation times, which treat every collision as resisting the flow. Tunnelling between modes gives 81% of it, or 0.75 W/(m K), which is left out of the shares of the heat above. In grains of 100 nm, whose walls scatter every phonon, it is 0.92 W/(m K), or 100% as much. That includes 0.75 W/(m K) of tunnelling, which was calculated again with the walls' scattering added to the modes' widths. Of the heat in those grains, tunnelling aside, half is carried below 150 cm⁻¹ and nine tenths below 479, and the lowest three branches carry 36%. With tunnelling, the conductivity within such a grain is 0.95 W/(m K) along a, 0.88 along b and 1.00 along c. Tunnelling isn't calculated again for the mean values without four-phonon scattering and with one isotope of each element, but is held at 0.75 W/(m K).", "By the fitted force constants, the lowest optical mode at Γ is 48 cm⁻¹, with 95% of its kinetic energy on F (42% on F1 and 41% on F5); and the lowest mode of the waves that double the cell, at q = (1/2, 0, 0), is 29 cm⁻¹, with 97% of its kinetic energy on F (37% on F5 and 35% on F1). Under 40 cm⁻¹ the fit can be off by tens of cm⁻¹, and can hide a weak instability. A mode can be low because its atoms are heavy, so these shares needn't show which atom is held most loosely.", "At 600 K its phonons are strongly damped. Heat then also shifts their frequencies, which is left out, and can change the value by a third or more.", "A separate calculation of its harmonic spectrum, by frozen waves, found no imaginary mode at its own wavevectors.", "The remaining notes are on the crystal's structure and ground state.", "The magnetic order is undecided, since the lowest states are too close to rank with confidence.", "Without a U, the gap in r²SCAN of a compound with moments on an open d shell can be several times too narrow."]}, "run_times": {"this_property": ["Drawing of randomly displaced supercells: 2 s on 4 vCPUs (AMD EPYC).", "r²SCAN single point, 146 runs (spin-polarised): from 13 s (45 atoms, 2×2×2 k-mesh) to 52 s (75 atoms, 12 k-points) on 16 vCPUs (AMD EPYC), summing to 62 min.", "PBEsol+U single point, 4 runs (15 atoms, spin-polarised): from 10 s (36 k-points, light settings) to 20 s (60 k-points) on 4 vCPUs (AMD EPYC), summing to 59 s.", "PBEsol+U single point (15 atoms, 210 k-points, spin-polarised): 18 s on 16 vCPUs (AMD EPYC).", "PBEsol+U search for the lowest filling of the orbitals, 2 runs (15 atoms, 18 k-points, spin-polarised, light settings): 9 to 17 s each on 4 vCPUs (AMD EPYC).", "PBEsol+U relaxation (15 atoms, 60 k-points, spin-polarised, 8 steps): 20 s on 16 vCPUs (AMD EPYC).", "PBEsol+U single point with band energies, 2 runs (15 atoms, 210 k-points, spin-polarised): 21 s (bands at 68 k-points) and 25 s (bands at 187 k-points) on 16 vCPUs (AMD EPYC).", "PBEsol+U DFPT permittivity and Born charges with their ground state (15 atoms, 48 k-points, further k-points of its own for the field's response, spin-polarised): 31 s on 16 vCPUs (AMD EPYC).", "phono3py and FourPhonon, phonon Boltzmann transport with three-phonon scattering and randomly sampled four-phonon processes, after a fit of force constants to given forces (15 atoms, 567 three-phonon q-points): 14 min on 16 vCPUs (AMD EPYC).", "Together these used 21 vCPU-hours."]}}